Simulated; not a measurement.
{"formula": "Sr2SnTe4", "space_group": "Ama2", "property": "spin–orbit splittings at the band edges", "method": {"name": "r²SCAN with spin–orbit coupling", "program": "dft", "known_error": "In our tests on 11 semiconductors with no atom heavier than tellurium, r²SCAN's split-off energies were typically 5% under the measured ones (in Carrier and Wei, arXiv:cond-mat/0403409), while its gaps are usually too narrow, and its spin splittings have had only one test against measurement (Sakano et al., arXiv:1205.3005)."}, "notes": ["The bands, and so the gap, were made self-consistent with spin–orbit coupling, with no atom moved.", "Coordinates of k are in the reciprocal axes of the conventional cell.", "The remaining notes are on the crystal's structure and ground state.", "Without spin–orbit coupling, a narrow gap in r²SCAN+rVV10 of a compound of Sb, Te, Hg or Tl can be too wide as well as too narrow.", "With spin–orbit coupling a gap in r²SCAN+rVV10 is usually too narrow, so it needn't be nearer the real one than the gap without."], "values": {"r²SCAN_gap_without_the_coupling_eV": 1.14, "r²SCAN_gap_with_the_coupling_eV": 1.0, "valence_top_at": "Γ", "conduction_bottom_at": "zone-boundary point k = (0, 1, 0)", "valence_spin_splitting_meV": 0, "valence_spin_splitting_coefficient_α_eV_Å": 0.15, "conduction_spin_splitting_meV": 0, "conduction_spin_splitting_coefficient_α_eV_Å": "under 0.05"}, "structure": {"cell": {"a": 11.284, "b": 11.349, "c": 8.068}, "sites": [["Sr", "4a", 0, 0, 0], ["Sr", "4b", 0.25, 0.2034, 0.4517], ["Sn", "4b", 0.25, 0.2764, 0.9721], ["Te", "4b", 0.25, 0.0628, 0.8021], ["Te", "4b", 0.25, 0.4452, 0.7276], ["Te", "8c", 0.0482, 0.2786, 0.1645]], "relaxed_in": "r²SCAN+rVV10", "starting_structure": "a guess, made by putting other elements into another crystal's structure, and relaxing or resizing it with learned potentials"}, "ground_state": {"method": "r²SCAN+rVV10", "program": "dft", "energy_above_hull_meV_per_atom": 48, "magnetic_order": "none"}, "notes_on_the_results": {"notes": ["Without the coupling, neither edge is a threefold level that lies clear of the other bands, so no split-off energy is given.", "Spins at the valence edge: the band's two branches lie within 1 meV of each other. Near Γ they part by 2αk, with a linear coefficient α of 0.15 eV Å along [0 1 0], 0.08 along [1 0 0], and next to nothing at right angles to both. The spins circle round the point at right angles to k, in Rashba's pattern. Their component along any one axis makes up at most 85% of their squared length, with each direction of k weighted by its splitting squared. But the spin–orbit field that splits the branches keeps less to one axis than the spins do, since they follow it more fully along some axes than along others. The field's share, which is the largest α² over the sum of α² along α's three principal axes, is 77%, and counts as the overall share. Rashba's pattern makes up 86% of the spins' squared length, with the same weights.", "Spins at the conduction edge: the band's two branches lie within 1 meV of each other. Near the zone-boundary point k = (0, 1, 0) they have no splitting that is linear in k, or one with a coefficient under 0.05 eV Å. The fit gives about 0.030, which is too small to be resolved here."]}, "run_times": {"this_property": ["r²SCAN single point, 2 runs (14 atoms): 19 s (18 k-points) and 34 s (96 k-points) on 4 vCPUs (AMD EPYC).", "r²SCAN single point with band energies (14 atoms, 18 k-points, bands at 43 k-points): 19 s on 16 vCPUs (AMD EPYC).", "r²SCAN single point with band energies (14 atoms, 18 k-points, bands at 18 k-points): 33 s on 4 vCPUs (AMD EPYC).", "r²SCAN+SOC single point with band energies (14 atoms, 18 k-points, with a search for the band edges over many further k-points): 2.0 min on 16 vCPUs (AMD EPYC).", "Together these used 44 vCPU-minutes."]}}